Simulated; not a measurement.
{"formula": "PbHg2TeO6", "space_group": "R-3", "property": "spin–orbit splittings at the band edges", "method": {"name": "r²SCAN with spin–orbit coupling", "program": "dft", "known_error": "In our tests on 11 semiconductors with no atom heavier than tellurium, r²SCAN's split-off energies were typically 5% under the measured ones (in Carrier and Wei, arXiv:cond-mat/0403409), while its gaps are usually too narrow, and its spin splittings have had only one test against measurement (Sakano et al., arXiv:1205.3005)."}, "notes": ["The bands, and so the gap, were made self-consistent with spin–orbit coupling, with no atom moved.", "The crystal has an inversion, which with time reversal keeps every level twofold, so no band's spins are split.", "Coordinates of k are in the reciprocal axes of the conventional cell.", "The remaining notes are on the crystal's structure and ground state.", "The gap in r²SCAN is typically 20 to 30% too narrow, by our tests."], "structure": {"cell": {"a": 5.844, "c": 14.71}, "sites": [["Pb", "3a", 0, 0, 0], ["Hg", "6c", 0, 0, 0.2489], ["Te", "3b", 0, 0, 0.5], ["O", "18f", 0.0107, 0.2755, 0.5769]], "relaxed_in": "r²SCAN", "starting_structure": "a calculated one from the Alexandria database"}, "values": {"r²SCAN_gap_without_the_coupling_eV": 1.54, "r²SCAN_gap_with_the_coupling_eV": 1.48, "valence_top_at": "zone-boundary point k = (0, 0.5, 1)", "conduction_bottom_at": "zone-boundary point k = (0, 0, 1.5)", "valence_spin_splitting_meV": 0, "valence_spin_splitting_coefficient_α_eV_Å": 0, "conduction_spin_splitting_meV": 0, "conduction_spin_splitting_coefficient_α_eV_Å": 0}, "ground_state": {"method": "r²SCAN", "program": "dft", "energy_above_hull_meV_per_atom": 42, "magnetic_order": "none"}, "notes_on_the_results": {"notes": ["Without the coupling, neither edge is a threefold level that lies clear of the other bands, so no split-off energy is given."]}, "run_times": {"this_property": ["r²SCAN+SOC single point with band energies (10 atoms, 4×4×4 k-mesh, with a search for the band edges over many further k-points): 4 s on 16 vCPUs (AMD EPYC)."]}}